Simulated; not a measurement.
{"formula": "Sc6MgRu5", "space_group": "Immm", "property": "optical response and colour of a metal", "method": {"name": "r²SCAN", "program": "dft", "known_error": "In our tests on 21 metals, its reflectance near 633 nm missed the measured one by 4 percentage points in the median, but by 19 to 28 in copper, TiN and AuAl₂, and in an earlier test by 38 in VN."}, "notes": ["The spectrum is that of independent particles, without local fields or spin–orbit coupling. The free electrons' damping isn't calculated, but taken as 0.1 eV. The transitions between bands are smeared by 0.1 eV, and their lifetimes, which would smooth peaks and dips, are left out.", "A reflectance is a flat surface's at normal incidence, and the colour is that of its mirror reflection in daylight. They and ε are means over polarisations. The film is free-standing and has that mean ε, and the sunlight is AM1.5G. The sphere is far smaller than the wavelength, and a value for a range is a mean over photon energy. The dip is the lowest clear local minimum from 390 to 750 nm, and its place is only rough.", "The lowest plasmon is taken as the first energy at which ε₁ rises through zero with an ε₂ under 2, or under 5 if that zero is sharp. The strongest peak of energy loss can lie far higher. Over 8 eV ε₁ often grazes zero, so the plasmon can be many eV wide, and another zero could have counted. Its energy hasn't been tested against measurement."], "values": {"unscreened_plasma_energy_of_free_electrons_eV": 4.37, "least_unscreened_plasma_energy_over_polarisations_eV": 4.14, "polarisation_of_plasmon_and_onset": "none, as they are those of the mean ε", "lowest_plasmon_eV": 11.85, "interband_onset_eV": null, "reflectance_percent": {"450 nm": 42, "550 nm": 46, "633 nm": 47, "650 nm": 47}, "permittivity_at_633_nm": {"ε1": 1.5, "ε2": 15}, "dip_in_reflectance": {"wavelength_nm": 430, "reflectance_percent": 41}, "interband_ε2": {"0.5 eV": 71, "0.75 eV": 44, "1 eV": 37, "1.25 eV": 23, "1.5 eV": 16, "2 eV": 15, "3 eV": 14, "5 eV": 12}, "colour_CIELAB": {"L*": 73, "a*": 1, "b*": 3, "C*": 4}, "sunlight_absorbed_by_an_opaque_piece_percent": 43, "daylight_through_a_10_nm_film_percent": 31, "width_of_hyperbolic_range_eV": 0.0, "absorption_of_a_small_sphere_in_water_um2_per_um3": {"400 to 700 nm": 15, "700 to 1350 nm": 6.8}, "mean_interband_ε2_from_800_to_2500_nm": 36}, "structure": {"cell": {"a": 4.6, "b": 6.529, "c": 13.612}, "sites": [["Sc", "4g", 0, 0.2708, 0], ["Sc", "8l", 0, 0.2389, 0.3257], ["Mg", "2b", 0, 0.5, 0.5], ["Ru", "2c", 0.5, 0.5, 0], ["Ru", "4i", 0, 0, 0.1605], ["Ru", "4j", 0.5, 0, 0.3325]], "relaxed_in": "r²SCAN", "starting_structure": "a calculated one from the Alexandria database"}, "ground_state": {"method": "r²SCAN", "program": "dft", "energy_above_hull_meV_per_atom": 11, "magnetic_order": "none"}, "notes_on_the_results": {"notes": ["The free electrons' plasma energy is 4.37 eV (4.4 along a, 4.5 along b and 4.1 along c). The mean ε₁ first rises through zero at 1.79 eV, but with an ε₂ of 14 that is too damped to count as a plasmon. The lowest zero that is sharp, or has little loss, is the plasmon at 11.85 eV.", "Up to 8 eV, the mean ε₂ of the transitions between bands has a local peak of 19 at 4.1 eV. It is already over 1 at 0.3 eV, the lowest energy that is looked at, so no onset is given. A clear window, in which it stays under 1 just above the plasmon, is looked for only where the plasmon lies under 5 eV.", "At 633 nm, depending on the polarisation, it reflects 44% along a, 51% along b and 46% along c, a contrast of 7 points.", "The absorption of a small sphere of it in water has no strong, clear peak between 0.5 and 5 eV, but rises to 44 μm² per μm³ by 5 eV. The sphere's plasmon needs ε₁ near −3.5 and a small ε₂.", "From 3.92 eV to 4.09 eV, ε₁ is negative for one polarisation and positive for another, and that is the widest of several such stretches. But to count as hyperbolic it has to be larger in size than ε₂ in both, and no such range is 0.05 eV wide. Within that stretch it comes nearest at 3.97 eV, where ε is 0.80 + 18i along a, 0.60 + 18i along b and −0.89 + 19i along c."]}, "run_times": {"this_property": ["r²SCAN single point with independent-particle optics (12 atoms, 320 k-points, 160-point k-mesh for the optics, 196 bands, k·p interpolation between the k-points): 3.0 min on 4 vCPUs (AMD EPYC)."]}}